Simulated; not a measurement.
{"formula": "LaAg3P2S8", "space_group": "C2/c", "property": "point defect", "of": {"defect": "S vacancy", "site": ["S", "8f", 0.1256, 0.0516, 0.0173]}, "method": {"name": "DD-RSH-CAM supercell at one k-point, with the atoms held where r²SCAN left them after a search in PBEsol, and corrected for its size", "program": "VASP 6.6.1, with our DFT code for the band gap and the permittivities, and pydefect 0.10.1 for the correction", "known_error": "Seven anion vacancies' levels were 0.2 eV from measured ones on average."}, "notes": ["Only the nearest neighbours are listed, so longer bonds may be left out.", "The remaining notes are on the crystal's structure and ground state.", "r²SCAN puts Cu's and Ag's filled d levels too high, so such a compound's gap is typically 0.6 to 1.1 eV too narrow, and can close."], "caution": "Some of these results are doubtful; see the notes after them.", "values": {"host_band_gap_eV": 3.66, "stable_charges": null, "transition_levels": [{"charges": "+2/+1", "above_valence_band_eV": 0.67, "below_conduction_band_eV": 2.99}, {"charges": "+1/0", "above_valence_band_eV": 0.88, "below_conduction_band_eV": 2.78}, {"charges": "0/-2", "above_valence_band_eV": null, "below_conduction_band_eV": null}]}, "structure": {"cell": {"a": 16.995, "b": 9.477, "c": 9.63, "beta": 123.26}, "sites": [["Ag", "4e", 0, 0.0688, 0.25], ["Ag", "8f", 0.1488, 0.1105, 0.7663], ["La", "4e", 0, 0.4631, 0.25], ["P", "8f", 0.1003, 0.2504, 0.0679], ["S", "8f", 0.0402, 0.3131, 0.5756], ["S", "8f", 0.1256, 0.0516, 0.0173], ["S", "8f", 0.1391, 0.2494, 0.3094], ["S", "8f", 0.172, 0.3988, 0.0269]], "relaxed_in": "r²SCAN", "starting_structure": "a guess, made by putting other elements into another crystal's structure, and relaxing or resizing it with learned potentials"}, "ground_state": {"method": "r²SCAN", "program": "our DFT code", "energy_above_hull_meV_per_atom": 12, "magnetic_order": "none"}, "notes_on_the_results": {"notes": ["Charges from +2 to −2 were calculated, in a supercell of 56 atoms whose images lie 9.5 Å apart. There, at one mean-value k-point, away from Γ, VASP relaxed 17 defect structures with PBEsol, and then, with r²SCAN, the best at each charge that the defect held. A relaxation stops, often at its first step in the second functional, once it is predicted to gain under 4 meV more in the first or 8 meV in the second, and that gain is counted. One that runs out of steps may have up to 50 meV left. The size correction (after Kumagai and Oba) uses a static permittivity of 7.1 to 12.4 by axis. Of three sites it is on the one that is lowest at a charge of +2, by 0.11 and 0.42 eV in PBEsol. Its other charges were started only there, and on another site its levels may differ. Of the four sites that S has, only three were calculated.", "VASP then ran DD-RSH-CAM on five of the defect's structures and on the perfect cell, with the atoms held. Those are the states that were stable in r²SCAN or might become so, and the hybrid hasn't tested any other charge. The valence-band top is the perfect cell's highest level, moved by r²SCAN's step from its k-point to the true top, and the gap of 3.7 eV is DD-RSH-CAM's by our DFT code. DD-RSH-CAM's share of exact exchange falls from 100% at short range to 18% at long range, which is the inverse of the crystal's electronic permittivity, and is half way between at 0.4 Å.", "The study in r²SCAN has these doubts. At a charge of −2, but for the move of the conduction-band bottom to HSE06's, electrons are bound hardly more deeply than in the perfect crystal, if at all, and may lie on the host. So that charge isn't counted. A separate search, for the crystal's doping limits, found this defect lower, with a formation energy at the valence-band top of 5.62 eV at a charge of −2, though perhaps on another site. So a stable charge or a level may be missing or wrong here. Whether a charge more negative than 0 is stable isn't known, since that turns on an energy that this method can't give. The hybrid ran only on its structures, so a level beside a charge of −2 isn't settled here either.", "As the Fermi level rises through the gap, the defect's charge seems to go from +2 to +1, then 0, then −2. (+2/+1) lies 0.67 eV above the valence-band top and 2.99 eV below the conduction-band bottom. (+1/0) lies 0.88 eV above the valence-band top and 2.78 eV below the conduction-band bottom. (0/−2) isn't settled, and came out 3.30 eV above the valence-band top and 0.36 eV below the conduction-band bottom. It takes more than one electron at once (negative U), and there the charge −1 lies 0.26 eV higher.", "Counting from the valence-band top, the study from r²SCAN's energies, in HSE06's gap of 3.0 eV, has (+2/+1) at 0.33 eV; (+1/0) at 0.35 eV; (0/−2) at 2.69 eV. That puts (+2/+1) 2.71 eV, (+1/0) 2.69 eV and (0/−2) 0.35 eV below HSE06's conduction-band bottom. Not all of that study's levels are settled.", "At a charge of +2, its nearest P (at first 2.05 Å away) moves about 0.5 Å outwards. At a charge of +1, with one unpaired electron and 94% of the atoms' spin on one P and three S, its nearest P (at first 2.05 Å away) moves about 0.1 Å outwards. At a charge of 0, one Ag atom nearby moves 1.2 Å towards the site, and then has 1 P at 2.52 Å, 2 S at 2.61 to 2.73 Å and 2 Ag at 2.90 to 3.06 Å, while one other Ag atom moves 0.7 Å away from the site. At a charge of −2, one Ag atom nearby moves 1.7 Å towards the site, and then has 2 S at 2.59 to 2.63 Å, 2 Ag at 2.65 to 2.82 Å and 1 P at 3.03 Å, while 2 other Ag atoms move 0.9 Å.", "Much of the conduction-band bottom lies on La, whose 4f levels r²SCAN misplaces, so the defect's levels are less sure than usual.", "The charge +1 is stable by only 0.10 eV, which is within this method's error, so it may not be stable at all."]}, "run_times": {"this_property": ["Our DFT code, r²SCAN DFPT permittivity and Born charges with their ground state (28 atoms, 3×3×3 k-mesh, further k-points of its own for the field's response): 88 s on 16 vCPUs (Intel Xeon).", "Our DFT code, RPA@r²SCAN dielectric matrix at one q-point with its ground state (28 atoms, 1 k-point, 2,705 empty bands, 100 eV screening cutoff): 2.7 min on 16 vCPUs (Intel Xeon).", "Our DFT code, DD-RSH-CAM single point (28 atoms, 16 k-points): 2.9 min on 32 vCPUs (Intel Xeon).", "Our DFT code, DD-RSH-CAM's screened stand-in single point with band energies (28 atoms, 16 k-points, bands at 4 k-points): 2.6 min on 32 vCPUs (AMD EPYC).", "Our DFT code, r²SCAN single point (28 atoms, 16 k-points): 10 s on 4 vCPUs (AMD EPYC).", "Our DFT code, HSE06 single point with band energies (28 atoms, 16 k-points, bands at 4 k-points): 3.6 min on 32 vCPUs (Intel Xeon).", "Our DFT code, r²SCAN single point with band energies (28 atoms, 3×3×3 k-mesh, bands at 4 k-points): 15 s on 16 vCPUs (Intel Xeon).", "Our DFT code, r²SCAN DFPT Γ-point phonons, permittivity and Born charges with their ground state (28 atoms, 3×3×3 k-mesh, further k-points of its own for the field's response): 4.0 min on 16 vCPUs (Intel Xeon).", "pydefect, finite-size charge corrections, 21 runs: 2 to 4 s each on 4 vCPUs, summing to 55 s.", "Its runs, timed or not, include those on the perfect crystal, and the semilocal search for the defect's structures."]}}